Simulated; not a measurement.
{"formula": "HgCdS2", "space_group": "I-42d", "property": "orbital make-up of the electronic states", "method": {"name": "r²SCAN+rVV10, with Löwdin's projections of the states", "program": "our DFT code", "known_error": "In our tests on 61 crystals, our DFT code and VASP agreed within 0.05 eV on a centre and 1 point on a share nine times in ten, but another choice of orbitals often changes a share by 10 to 60% of itself, and typically moves a centre by 0.1 eV, or by 0.3 for an early metal's d and 0.7 for a metal's p."}, "notes": ["Our DFT code projects the states on free atoms' orbitals, made orthogonal by Löwdin's method, and our own script averages over energy, so counts and shares are approximate.", "A shell's centre is the mean energy of the middle 80% of its filled states, over all its element's atoms, and its marks are the means around their 10% and 90% points. Its count includes its share of the bonds, so a formally empty shell has one too.", "In our tests against measurement (in arXiv:1505.05245 and arXiv:2007.11150), r²SCAN put the d states of Zn and Cd 1.6 to 3.2 eV too high.", "Energies are from the valence-band top, and states are counted down to −17 eV. A shell may have gaps between its marks, so its centre is a mean and needn't be a level. Weight in a distant band can pull a mark far out, and the centre too.", "The shares of the highest filled and the lowest empty state are means over any states that are degenerate with them. Those within 0.3 eV can differ, since a flatter band nearby can outweigh that state.", "These states are calculated without spin–orbit coupling, which would split Hg 5d.", "The remaining notes are on the crystal's structure and ground state.", "Without spin–orbit coupling, a narrow gap in r²SCAN+rVV10 of a compound of Sb, Te, Hg or Tl can be too wide as well as too narrow."], "caution": "Some of these results are doubtful; see the notes after them.", "structure": {"cell": {"a": 5.866, "c": 11.767}, "sites": [["Hg", "4a", 0, 0, 0], ["Cd", "4b", 0, 0, 0.5], ["S", "8d", 0.2535, 0.25, 0.125]], "relaxed_in": "r²SCAN+rVV10", "starting_structure": "a calculated one from the Alexandria database"}, "values": {"filled_shells": {"Hg 5d": {"electrons_per_atom": 10.0, "centre_eV": -6.24, "lower_mark_eV": -6.7, "upper_mark_eV": -4.6}, "Cd 4d": {"electrons_per_atom": 10.0, "centre_eV": -7.85, "lower_mark_eV": -8.1, "upper_mark_eV": -7.2}, "S 3p": {"electrons_per_atom": 5.1, "centre_eV": -2.37, "lower_mark_eV": -5.9, "upper_mark_eV": -0.7}}, "shares_within_0.3_eV_of_the_valence_band_top_percent": {"S 3p": 86, "Hg 5d": 9, "Cd 4d": 3, "the rest": 2}, "shares_within_0.3_eV_of_the_conduction_band_bottom_percent": {"S 3p": 15, "Hg 5d": 1, "the rest": 84}, "shares_of_the_highest_filled_state_percent": {"S 3p": 87, "Hg 5d": 9, "Cd 4d": 4, "the rest": 1}, "shares_of_the_lowest_empty_state_percent": {"S 3p": 3, "the rest": 97}}, "ground_state": {"method": "r²SCAN+rVV10", "program": "our DFT code", "energy_above_hull_meV_per_atom": 26, "magnetic_order": "none"}, "notes_on_the_results": {"notes": ["At the conduction-band bottom the band is so light that few k-points lie near it, so the shares within 0.3 eV of it may be off by 10 points.", "The rest of the states lies in shells that aren't named, such as most elements' outer s, or in no orbital, as between the atoms. At the conduction-band bottom it is so large that the named shells are a poor description. Most metals' empty p shells aren't projected on, so their neighbours' counts and shares take in part of that weight."]}, "run_times": {"this_property": ["Our DFT code, r²SCAN+rVV10 single point with density of states (8 atoms, 6×6×6 k-mesh, 11×11×11 k-mesh for the density of states): 16 s on 16 vCPUs (AMD EPYC)."]}}